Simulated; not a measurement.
{"formula": "SrZn2Ti2O7", "space_group": "Imm2", "property": "Raman spectrum", "method": {"name": "harmonic modes at Γ, from force constants, Born charges and Raman tensors by perturbation theory in r²SCAN, with Placzek's formula for a powder's areas at 532 nm and 300 K, off resonance", "program": "The DFT code, with our own scripts for the modes, their symmetries and their areas", "known_error": "In our tests on 40 insulators, half of 110 measured Raman lines were met within 1.4%, and nine in ten within 7%; the line of largest area was the one that is measured strongest in 8 of 10 crystals (whose spectra we took from memory), and no efficiency was set against a measured one."}, "notes": ["Strongest means of largest area. Widths aren't calculated, and a narrow line may stand taller.", "Only a few kinds of bond are examined in naming a mode's motion, so it may also stretch others.", "The remaining notes are on the crystal's structure and ground state.", "The gap in r²SCAN is typically 20 to 30% too narrow, by our tests."], "caution": "Some of these results are doubtful; see the notes after them.", "values": {"lines_allowed_by_symmetry": 33, "strongest_line_cm-1": 712, "strongest_line_percent_of_area": 10, "strongest_line_efficiency_1e-9_per_cm_per_sr": 95, "total_efficiency_1e-9_per_cm_per_sr": 950, "lines": [{"frequency_cm-1": 112, "symmetry": "A1", "area_percent_of_strongest": 45, "kinetic_energy_and_motion": "Zn 59%, Sr 24%"}, {"frequency_cm-1": 118, "symmetry": "B1", "area_percent_of_strongest": 35, "kinetic_energy_and_motion": "Zn 51%, Sr 34%"}, {"frequency_cm-1": 126, "symmetry": "A2", "area_percent_of_strongest": 7, "kinetic_energy_and_motion": "Zn 44%, Ti 41%"}, {"frequency_cm-1": 129, "symmetry": "B2", "area_percent_of_strongest": 4, "kinetic_energy_and_motion": "O 44%, Ti 32%, Sr 18%"}, {"frequency_cm-1": 142, "symmetry": "A1", "area_percent_of_strongest": 34, "kinetic_energy_and_motion": "Zn 69%, Sr 25%"}, {"frequency_cm-1": 161, "symmetry": "A2", "area_percent_of_strongest": 14, "kinetic_energy_and_motion": "Zn 46%, Ti 37%, O 17%"}, {"frequency_cm-1": 162, "symmetry": "B2", "area_percent_of_strongest": 3, "kinetic_energy_and_motion": "Sr 56%, Zn 22%"}, {"frequency_cm-1": 169, "symmetry": "B1", "area_percent_of_strongest": 73, "kinetic_energy_and_motion": "Ti 43%, Sr 43%"}, {"frequency_cm-1": 173, "symmetry": "B2", "area_percent_of_strongest": 21, "kinetic_energy_and_motion": "O 44%, Zn 44%"}, {"frequency_cm-1": 174, "symmetry": "A1", "area_percent_of_strongest": 76, "kinetic_energy_and_motion": "O 39%, Sr 25%, Zn 20%"}, {"frequency_cm-1": 207, "symmetry": "B2", "area_percent_of_strongest": 4, "kinetic_energy_and_motion": "Zn 77%"}, {"frequency_cm-1": 247, "symmetry": "A1", "area_percent_of_strongest": 50, "kinetic_energy_and_motion": "O 60%, Ti 32%"}, {"frequency_cm-1": 296, "symmetry": "B1", "area_percent_of_strongest": 35, "kinetic_energy_and_motion": "O 91%"}, {"frequency_cm-1": 298, "symmetry": "A2", "area_percent_of_strongest": 10, "kinetic_energy_and_motion": "O 84%"}, {"frequency_cm-1": 308, "symmetry": "A1", "area_percent_of_strongest": 61, "kinetic_energy_and_motion": "O 94%"}, {"frequency_cm-1": 318, "symmetry": "B1", "area_percent_of_strongest": 71, "kinetic_energy_and_motion": "O 79%"}, {"frequency_cm-1": 321, "symmetry": "B2", "area_percent_of_strongest": 59, "kinetic_energy_and_motion": "Ti 50%, O 41%"}, {"frequency_cm-1": 324, "symmetry": "A1", "area_percent_of_strongest": 11, "kinetic_energy_and_motion": "O 82%"}, {"frequency_cm-1": 361, "symmetry": "B2", "area_percent_of_strongest": 40, "kinetic_energy_and_motion": "O 86%"}, {"frequency_cm-1": 367, "symmetry": "A1", "area_percent_of_strongest": 7, "kinetic_energy_and_motion": "O 82%"}, {"frequency_cm-1": 399, "symmetry": "B2", "area_percent_of_strongest": 24, "kinetic_energy_and_motion": "O 73%, Ti 21%"}, {"frequency_cm-1": 433, "symmetry": "A1", "area_percent_of_strongest": 7, "kinetic_energy_and_motion": "O 87%"}, {"frequency_cm-1": 456, "symmetry": "A2", "area_percent_of_strongest": 24, "kinetic_energy_and_motion": "O 89%; stretches Ti–O"}, {"frequency_cm-1": 462, "symmetry": "B1", "area_percent_of_strongest": 8, "kinetic_energy_and_motion": "O 92%"}, {"frequency_cm-1": 477, "symmetry": "A1", "area_percent_of_strongest": 6, "kinetic_energy_and_motion": "O 74%, Ti 26%"}, {"frequency_cm-1": 483, "symmetry": "B2", "area_percent_of_strongest": 2, "kinetic_energy_and_motion": "O 94%"}, {"frequency_cm-1": 511, "symmetry": "B2", "area_percent_of_strongest": 30, "kinetic_energy_and_motion": "O 97%; stretches Ti–O"}, {"frequency_cm-1": 571, "symmetry": "A1", "area_percent_of_strongest": 15, "kinetic_energy_and_motion": "O 60%, Ti 39%; stretches Ti–O"}, {"frequency_cm-1": 580, "symmetry": "B1", "area_percent_of_strongest": 34, "kinetic_energy_and_motion": "O 96%; stretches Ti–O"}, {"frequency_cm-1": 581, "symmetry": "A2", "area_percent_of_strongest": 9, "kinetic_energy_and_motion": "O 96%; stretches Ti–O"}, {"frequency_cm-1": 679, "symmetry": "B2", "area_percent_of_strongest": 42, "kinetic_energy_and_motion": "O 76%, Ti 23%; stretches Ti–O"}, {"frequency_cm-1": 712, "symmetry": "A1", "area_percent_of_strongest": 100, "kinetic_energy_and_motion": "O 78%, Ti 22%; stretches Ti–O"}, {"frequency_cm-1": 746, "symmetry": "B2", "area_percent_of_strongest": 40, "kinetic_energy_and_motion": "O 93%; stretches Ti–O"}], "optical_modes_by_where_symmetry_allows_them": {"Raman": "5A2", "Raman and infrared": "11A1 + 6B1 + 11B2"}, "mean_electronic_permittivity": 4.49}, "structure": {"cell": {"a": 3.667, "b": 16.133, "c": 4.933}, "sites": [["Sr", "2a", 0, 0, 0], ["Zn", "4d", 0, 0.2736, 0.4591], ["Ti", "4d", 0, 0.3876, 0.9656], ["O", "2b", 0, 0.5, 0.8488], ["O", "4d", 0, 0.1179, 0.3637], ["O", "4d", 0, 0.2668, 0.8646], ["O", "4d", 0, 0.3928, 0.3286]], "relaxed_in": "r²SCAN", "starting_structure": "a calculated one from the Alexandria database"}, "ground_state": {"method": "r²SCAN", "program": "dft", "energy_above_hull_meV_per_atom": 56, "magnetic_order": "none"}, "notes_on_the_results": {"notes": ["The line at 174 cm⁻¹ is 76% as strong as the strongest, so the calculation's error could make them change places.", "In the vibration at 712 cm⁻¹, with the largest move of an atom taken as 0.1 Å, the first-order changes of length include −0.01 to +0.13 Å for Ti–O (1.79 to 2.01 Å long, and changing most at 1.79), −0.03 to 0.00 Å for Zn–O (2.00 to 2.03 Å long, and changing most at 2.03) and −0.03 to 0.00 Å for Sr–O (2.51 to 2.66 Å long, and changing most at 2.66).", "For the three strongest lines, the sites with at least 15% of the kinetic energy are: O4 (75%) and Ti (22%) in the A1 line at 712 cm⁻¹; O2 (27%), Sr (25%), Zn (20%) and Ti (17%) in the A1 line at 174 cm⁻¹; Ti (43%) and Sr (43%) in the B1 line at 169 cm⁻¹. An element's sites are numbered in the structure's order.", "Polar modes are given at their transverse frequencies, with only the Raman area that is scattered within about 15 cm⁻¹ of those. Their longitudinal and oblique waves scatter at other frequencies, up to 816 cm⁻¹, and are left out of the lines, the total and the shares.", "A separate calculation of its harmonic spectrum, by frozen waves, found no imaginary mode at its own wavevectors."]}, "run_times": {"this_property": ["r²SCAN DFPT Γ-point phonons, permittivity and Born charges with their ground state (12 atoms, 72 k-points, further k-points of its own for the field's response): 28 s on 16 vCPUs (Intel Xeon).", "r²SCAN DFPT Raman tensors and χ⁽²⁾ with their ground state (12 atoms, 25 k-points, 6×6×6 k-mesh for the density and further k-points of its own for the field's response): 3.0 min on 16 vCPUs (Intel Xeon).", "Together these used 56 vCPU-minutes."]}}